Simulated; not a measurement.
{"property": "capture of carriers at a defect's level", "host": "germanium", "formula": "Ge", "space_group": "Fd-3m", "defect": "a vacancy of Ge next to an interstitial F", "symbol": "v_Ge–F_i", "level": "(-1/-2)", "series": ["Capture at the levels of v_Ge–F_i in germanium", "Capture at the (-1/-2) level of v_Ge in germanium, alone and with a neighbouring defect", "Capture at the (-1/-2) level of F_i in germanium, alone and with a neighbouring defect"], "method": "Every value is calculated by DFT, and not measured, in our plane-wave PAW DFT code. Each is under its method's name: the screened hybrid HSE06; DD-r²SCAN, which is r²SCAN with a share of 1/ε∞ = 0.065 of unscreened exact exchange; the middle-range hybrid HISS; or plain r²SCAN, whose gap is too narrow. The cell has 216 sites, on the measured lattice (at 298 K, doi:10.1107/S0021889875010965), with a shifted 2×2×2 k-mesh and smooth cutoffs centred on 510 eV (HSE06 and HISS) and 570 eV (DD-r²SCAN and r²SCAN). The defect's runs and the band edges take large frozen cores for Ge. Each charge's start came from a search of many sites, shapes and spins in r²SCAN and HSE06, on an earlier build. HSE06 relaxed those starts. To find two states that a downhill path joins, one charge's structure is then given the other charge and relaxed. Each method relaxed both states at those spins, and followed each along the line through the minima, with closed shells kept unpolarised. Lower electronic states were searched for at both minima's structures, and not at the other points. The points take a looser SCF tolerance than the default, which moved a test's energy by under 0.2 meV. Where the carrier leaves its orbital on the defect, the difference of the two curves is extended as a straight line. Levels have Kumagai and Oba's correction (Phys. Rev. B 89, 195205), and count from that method's own band edges. Cross-sections follow Alkauskas, Yan and Van de Walle (Phys. Rev. B 90, 075202), on each method's anharmonic curves. All take HSE06's electron–phonon coupling with the bands within 26 meV of the edge, uncorrected for the cell's charge, and a point charge's Sommerfeld factor at HSE06's harmonic mean mass. That analysis is by our own code. There is no spin–orbit coupling, dispersion term, vibrational entropy or narrowing of the gap by vibrations.", "lab_check": {"result": "This kind missed most of the marks that were set before it was compared with measurements. Only its levels passed. The figures are HSE06's, mostly for Si, Ge and GaN, and no gate oxide or silicon nitride was checked.", "levels": "Passed in HSE06 and DD-r²SCAN, and missed in the other two. 55 of 57 were found, and missed by 0.13 eV on average (10% of the gap), and by up to 0.67. DD-r²SCAN's missed by 0.13, HISS's by 0.18 and r²SCAN's by 0.28. Differences within a host missed by 0.14 eV, which is 90% of their mean size, though those over 0.2 eV had the right sign in 93% of pairs. The only three in oxides (Ga₂O₃ and ZnO) were all about 0.4 eV too shallow (34 to 71% of their depth). HSE06's gaps of GaN and AlN are 8% too narrow, and the other hybrids' 5 to 16% too wide. Oxides' gaps may be further off.", "relaxation_energies": "Missed. 20 were too large by 0.17 eV on average (53% of the measured mean), as an offset and not a factor, and the other hybrids' were larger still. In GaN about 0.07 eV of that comes from how the measured ones are defined. Changes within a host were good to 28%, and those over 0.1 eV had the right sign in 96% of pairs. Ten phonon energies were 37% too low, largely as they leave out the ions beyond the cell.", "light": "Missed. All 16 energies were too low, by 0.45 eV on average (17%; DD-r²SCAN's missed by 12% and HISS's by 11%) and by up to 1.3 in ZnO, though changes over 0.2 eV within a host all had the right sign. Ten widths in GaN were within 11% on average, but their order was unreliable.", "cross_sections": "Missed badly. 30 of 44 got a value. The 16 that release under three times their relaxation energy were off by a median factor of 10, and by up to 10⁵. The other 14 were off by a median factor of about 6,000, and by up to 10¹⁰ or more, nearly all too low, as were all 7 at attractive centres.", "barriers": "Missed. The cross-sections' own had a value for only 11, which missed by 0.02 eV on average, or as much as their size. Of the 16 classical barriers on the curves, 8 were under 0.1 eV, and the rest were 0.12 to 2.3 eV. So a high barrier or a small cross-section here doesn't show that the real capture is slow."}, "known_error": "A random sample, of 69 levels of 25 defects, was repeated in HSE06 in a cell about twice as large, at one k-point. In gaps over 2 eV the levels moved by 0.3% of the gap on average, the relaxation energies by 1.5% of their mean and the barriers by 5% of theirs. In narrower gaps those were 1.3%, 7% and 27%, the last mostly in a few cases. Cross-sections typically moved under twofold, but at worst by over 10⁵ (in Ge). By the later, fuller set of those repeats, about one in nine distances between the minima, and one in seven Huang–Rhys factors, moved by 10% or more. Searching 26 crossings in all coordinates changed their barriers by about 20% of their mean, and lowered 5 by over 0.1 eV. In a small cell, VASP's HSE06 repeated 172 sums of the two relaxation energies to 0.3% of their mean in the wider gaps, and to 0.5% in the narrower. In one more it ended in another electronic state, and was 55% higher. A barrier that rests on an extended curve is rough. Searching 61 defects again, with three times the random moves, found a lower state at 7 of their 183 stable charges (4%).", "definitions": "Q is the mass-weighted distance along the straight line from the higher charge's minimum (x = 0) to the lower's (x = 1). A charge's relaxation energy is its energy at the other's structure above its own minimum. Its phonon energy is from the cell's curvature along Q about that minimum, and its Huang–Rhys factor counts the phonons in its relaxation. A barrier on the curves is the least classical energy at which the two states meet, with the carrier at its band's edge. Tunnelling or a crossing off the line can make a real activation energy far lower, and a repulsive centre's field adds to it. Marcus's is (released − λ)²/4λ, for the mean relaxation energy λ, where the two are within twofold. A capture is inverted if it releases more than the final charge's relaxation energy. Light's energies are vertical ones, between the level and that band's edge. They're given where they lie in the gap and both charges keep the carrier on the defect, and don't show that it glows. A width is at half height, for a Gaussian. It takes one vibration along the line for all those in the cell, and so is narrower than they would give wherever soft and stiff ones both take part. A cross-section is for direct capture by many phonons alone, into one final structure, and is the coefficient over √(3kT/m), with the density-of-states mass. It leaves out capture through excited or hydrogen-like states, other vibrations, Auger capture and light, so a real one can be far larger. The carrier is taken to be in its band, though many oxides trap holes by themselves. A host's atom between the sites, with an empty site beside it, has sometimes just swung aside by about 1 Å, with its bonds whole. A small v is a vacancy.", "notes_with_values_in_HSE06_unless_they_name_another_method": ["Some of these results are doubtful; see the notes after them."], "band_gap_eV": {"HSE06": 0.79, "DD-r²SCAN": 0.71, "HISS": 1.06, "r²SCAN": 0.45}, "level_above_valence_band_eV": {"HSE06": 0.55, "DD-r²SCAN": 0.52, "HISS": 0.78, "r²SCAN": 0.37}, "distance_between_the_minima_u½Å": {"HSE06": 3.91, "DD-r²SCAN": 6.06, "HISS": 5.97, "r²SCAN": 4.04}, "longest_move_of_an_atom_Å": {"HSE06": 0.42, "DD-r²SCAN": 0.79, "HISS": 0.76, "r²SCAN": 0.49}, "states": [{"charge": -1, "net_spin_μB": 2, "structure_in_HSE06": "One F lies between the sites, with 1 Ge at 1.78 Å. A 4-fold site of Ge is empty, 1.13 Å from the F.", "relaxation_energy_eV": {"HSE06": 0.15, "DD-r²SCAN": 0.12, "HISS": 0.15, "r²SCAN": 0.1}, "phonon_energy_meV": {"HSE06": 10, "DD-r²SCAN": 9, "HISS": 9, "r²SCAN": 9}, "Huang_Rhys_factor": {"HSE06": 15.0, "DD-r²SCAN": 14.0, "HISS": 17.0, "r²SCAN": 11.0}}, {"charge": -2, "net_spin_μB": 1, "structure_in_HSE06": "One F lies between the sites, with 1 Ge at 1.77 Å. A 4-fold site of Ge is empty, 1.18 Å from the F.", "relaxation_is_a_rough_one_from_an_extended_curve_in": "HSE06, DD-r²SCAN and r²SCAN", "relaxation_energy_eV": {"HSE06": 0.18, "DD-r²SCAN": 0.21, "HISS": 0.15, "r²SCAN": 0.11}, "phonon_energy_meV": {"HSE06": 11, "DD-r²SCAN": 10, "HISS": 11, "r²SCAN": 9}, "Huang_Rhys_factor": {"HSE06": 17.0, "DD-r²SCAN": 21.0, "HISS": 14.0, "r²SCAN": 12.0}}], "electron_capture": {"reaction": "v_Ge–F_i(-1) + e⁻ → v_Ge–F_i(-2)", "centre": "repulsive", "energy_released_eV": {"HSE06": 0.24, "DD-r²SCAN": 0.18, "HISS": 0.28, "r²SCAN": 0.08}, "barrier_rests_on_an_extended_curve_in": "HSE06, DD-r²SCAN, HISS and r²SCAN", "barrier_on_the_curves_eV": {"HSE06": 0.01, "DD-r²SCAN": 0.0, "HISS": 0.0, "r²SCAN": 0.0}, "Marcus's_barrier_eV": {"HSE06": 0.01, "DD-r²SCAN": 0.0, "HISS": 0.03, "r²SCAN": 0.0}, "emitted_light_eV": {"HISS": 0.13}, "absorbed_light_that_frees_the_carrier_eV": {"HSE06": 0.39, "DD-r²SCAN": 0.31, "HISS": 0.44, "r²SCAN": 0.18}, "direct_multiphonon_cross_section_at_300_K_cm²": {"HSE06": 1.2e-15, "r²SCAN": 1.2e-15}, "in_HSE06": {"coupling_eV_per_u½Å": 0.0074, "coupling_taken_at": "v_Ge–F_i(-2)", "Sommerfeld_factor_at_300_K": 0.17, "coefficient_at_300_K_cm³_per_s": 3.1e-08, "cross_section_cm²": {"150 K": 9.7e-16, "450 K": 1.2e-15}, "its_activation_energy_near_300_K_eV": 0.0}}, "hole_capture": {"reaction": "v_Ge–F_i(-2) + h⁺ → v_Ge–F_i(-1)", "centre": "attractive", "energy_released_eV": {"HSE06": 0.55, "DD-r²SCAN": 0.52, "HISS": 0.78, "r²SCAN": 0.37}, "barrier_rests_on_an_extended_curve_in": "HSE06", "barrier_on_the_curves_eV": {"HSE06": "0.5 to 1.4, by where the extension begins", "DD-r²SCAN": "not found, as too few points count", "HISS": "not found, as too few points count", "r²SCAN": "not found, as too few points count"}, "Marcus's_barrier_eV": {"HSE06": 0.22, "DD-r²SCAN": 0.19, "HISS": 0.64, "r²SCAN": 0.18}, "emitted_light_eV": {"HSE06": 0.4, "DD-r²SCAN": 0.4, "HISS": 0.63, "r²SCAN": 0.27}, "its_width_at_0_K_eV": {"HSE06": 0.08, "DD-r²SCAN": 0.05, "HISS": 0.06, "r²SCAN": 0.05}, "absorbed_light_that_frees_the_carrier_eV": {"HISS": 0.93}, "no_cross_section": "The curves give none."}, "agreement_between_methods": {"the_level_lies": {"in the gap's upper half": "HSE06, DD-r²SCAN, HISS and r²SCAN"}, "the_electron's_capture_is": {"inverted": "HSE06 and HISS", "not inverted": "DD-r²SCAN and r²SCAN"}, "the_hole's_capture_is": {"inverted": "HSE06, DD-r²SCAN, HISS and r²SCAN"}, "range_of_λ_among_the_hybrids_as_percent_of_its_mean": 8}, "atoms_in_HSE06": {"orbital_that_takes_the_carrier": "By Löwdin's projections at x = 0.5 and one k-point, which can make like atoms differ, it has 31% on Ge4 (mostly p) and 5% on Ge2 (mostly p), and 15% on the half of the atoms that is furthest from the defect.", "bonds_and_near_distances_that_change_most_Å_from_-1_to_-2": ["Ge2–Ge4 3.526 → 3.297", "Ge3–Ge4 3.534 → 3.313", "Ge2–Ge3 3.283 → 3.105", "Ge6–Ge2 2.521 → 2.554", "Ge7–Ge3 2.520 → 2.551", "Ge8–Ge4 2.476 → 2.505", "Ge9–Ge4 2.475 → 2.504", "Ge10–Ge4 2.445 → 2.472", "Ge5–Ge11 2.446 → 2.424"], "shortest_distances_between_a_vacancy's_neighbours_Å": ["Ge–Ge 3.28 → 3.11 (4.00 in the perfect crystal)", "Ge–Ge 3.53 → 3.30 (4.00 in the perfect crystal)", "Ge–Ge 3.53 → 3.31 (4.00 in the perfect crystal)", "Ge–Ge 4.18 → 4.21 (4.00 in the perfect crystal)", "Ge–Ge 4.18 → 4.22 (4.00 in the perfect crystal)", "Ge–Ge 4.27 → 4.18 (4.00 in the perfect crystal)"], "columns": "atom | place at x = 0, in Å from the defect's middle | move to x = 1, in Å | moments at x = 0 and 1, in μB", "nearest_atoms": ["F1 | -0.43 0.26 -0.27 | 0.29 0.18 -0.23 | 0.04 0.02", "Ge1 | -1.26 1.38 -1.38 | 0.01 0.06 -0.07 | 0.00 0.00", "Ge2 | 1.73 0.84 1.49 | 0.02 -0.07 -0.06 | 0.23 0.16", "Ge3 | 1.73 -1.49 -0.83 | 0.03 0.05 0.07 | 0.23 0.17", "Ge4 | -0.80 -1.62 1.63 | 0.13 0.14 -0.14 | 0.35 0.02", "Ge5 | 0.44 2.61 -2.60 | -0.01 0.07 -0.07 | 0.00 0.00", "Ge6 | 0.48 2.44 2.98 | 0.01 -0.06 -0.03 | 0.06 0.06", "Ge7 | 0.48 -2.98 -2.44 | 0.01 0.03 0.05 | 0.06 0.06", "Ge8 | -2.33 -3.03 0.29 | 0.02 0.03 0.08 | 0.05 0.01", "Ge9 | -2.33 -0.28 3.04 | 0.02 -0.08 -0.02 | 0.05 0.01", "Ge10 | 0.46 -3.11 3.11 | -0.08 0.04 -0.04 | 0.06 0.00", "Ge11 | -1.00 4.01 -4.00 | -0.01 0.05 -0.05 | 0.00 0.00"]}, "curves_in_HSE06": {"columns": "x | Q in u½Å | the cell's energy in eV above its own minimum, of v_Ge–F_i(-1) | of v_Ge–F_i(-2). Brackets mark a point that the curve leaves out, as one charge's electrons are changing their state there or before it, and a dash one that wasn't obtained.", "points": ["-2.86 | -11.18 | 1.923 | (2.052)", "-2.14 | -8.39 | 1.124 | (1.262)", "-1.43 | -5.59 | 0.483 | (0.629)", "-0.71 | -2.80 | 0.108 | (0.254)", "0.00 | 0.00 | 0.000 | (0.137)", "0.25 | 0.98 | 0.011 | (0.102)", "0.50 | 1.96 | 0.041 | 0.050", "0.75 | 2.94 | 0.088 | 0.013", "1.00 | 3.91 | 0.151 | 0.000", "1.71 | 6.71 | 0.428 | 0.119", "2.43 | 9.50 | (0.906) | 0.521", "3.14 | 12.30 | (1.675) | 1.254", "3.86 | 15.10 | – | 2.324"]}, "host_crystal": {"primitive_cell_Å": ["0.0000 2.8289 -2.8289", "-2.8285 -2.8288 0.0000", "0.0000 2.8289 2.8289"], "supercell_matrix": [[3, 6, 3], [3, 0, 3], [3, 0, -3]], "nearest_image_Å": 17, "means_over_directions_in_HSE06": {"optical_permittivity": 15.36, "static_permittivity": 15.4}, "masses_of_one_band_and_valley_in_HSE06": {"electron": {"density_of_states": 0.21, "harmonic_mean": 0.12}, "hole": {"density_of_states": 0.39, "harmonic_mean": 0.077}}}, "notes_on_the_results": {"notes_with_values_in_HSE06_unless_they_name_another_method": ["v_Ge–F_i(-1) has parallel spins that are shared among several atoms, which a hybrid's single determinant may favour too much.", "In the search for starts v_Ge–F_i(-1) had another spin within 0.1 eV, so its spin is undecided.", "At the other charge's structure v_Ge–F_i(-1) has a lower electronic state than the one whose values are given: by 0.05 eV in HSE06 (net spin 0.5 μB) and 0.09 eV in r²SCAN (net spin 0.5 μB).", "In DD-r²SCAN and HISS an atom ended over 0.25 Å from its start, so the values are for another structure than HSE06's.", "In DD-r²SCAN and HISS an atom moves by over 0.6 Å, so one straight vibration describes the change only roughly.", "In HISS the carrier changes its orbital on the defect between the minima. The curves keep to one orbital, so barriers beyond that change are less sure."]}, "run_times": ["HSE06 relaxation and search for lower electronic states in our DFT code, 3 runs (216 atoms): 93 to 171 s each on one H200.", "HSE06 in our DFT code: both charges' relaxations, the points of both curves, and the searches for lower electronic states (216 atoms): 889 s on one H200.", "HSE06 relaxation of the perfect supercell, and band edges in the primitive cell, in our DFT code (216 atoms): 19 s on one H200.", "HSE06 electron–phonon couplings with the band edges in our DFT code (216 atoms): 603 s on one H200.", "DD-r²SCAN in our DFT code: both charges' relaxations, the points of both curves, and the searches for lower electronic states (216 atoms): 1,630 s on one H200.", "DD-r²SCAN relaxation of the perfect supercell, and band edges in the primitive cell, in our DFT code (216 atoms): 26 s on one H200.", "HISS in our DFT code: both charges' relaxations, the points of both curves, and the searches for lower electronic states (216 atoms): 1,116 s on one H200.", "HISS relaxation of the perfect supercell, and band edges in the primitive cell, in our DFT code (216 atoms): 33 s on one H200.", "r²SCAN in our DFT code: both charges' relaxations, the points of both curves, and the searches for lower electronic states (216 atoms): 5,961 s on 32 vCPUs (AMD EPYC).", "r²SCAN relaxation of the perfect supercell, and band edges in the primitive cell, in our DFT code (216 atoms): 81 s on 32 vCPUs (AMD EPYC)."]}